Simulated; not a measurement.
{"formula": "YScNi2Al", "space_group": "Imm2", "property": "surface energy and work function", "of": {"face": "(1 0 1)", "terminations": ["half a plane of Al, with Sc at 0.75 Å beneath it as cut", "half a plane of Al, with Y at 0.74 Å beneath it as cut"]}, "method": {"name": "r²SCAN on a slab", "program": "dft", "known_error": "In our r²SCAN tests, work functions were 0.2 eV too low on average and up to 0.7 (37 faces of 16 crystals), and five elements' mean surface energies within 21% of measurement; compounds' are untested."}, "notes": ["The slab has no spin, so any moment that Ni would take up at the face is left out.", "The surface stress is rough: in our test on one face of a metal, it went from 0.8 to 1.9 N/m with the mesh and the thickness.", "The cut leaves half of one plane on each side, and a face that ends in a whole plane can have very different values.", "The slab's two sides differ, so its energy and stress are their means, and any pair of numbers is in the order of the terminations.", "The slab is bare and stoichiometric. A learned potential (PET-OMat) chose its cut and starting positions, from which r²SCAN relaxed it, with its middle held. A reconstruction may have been missed, and no other thickness was tried."], "structure": {"cell": {"a": 4.122, "b": 5.252, "c": 8.025}, "sites": [["Y", "2a", 0, 0, 0], ["Sc", "2a", 0, 0, 0.4063], ["Ni", "4d", 0, 0.2676, 0.703], ["Al", "2b", 0, 0.5, 0.2022]], "relaxed_in": "r²SCAN", "starting_structure": "a calculated one from the Open Quantum Materials Database", "slab": {"atoms": 40, "thickness_A": 14.7, "surface_cell": {"a": 5.25, "b": 9.02, "gamma": 90.0}}}, "values": {"mean_surface_energy_J_per_m2": 1.71, "work_function_eV": [3.54, 3.17], "mean_tensile_surface_stress_averaged_over_directions_N_per_m": 1.6, "outer_atoms_move_out_from_slab_middle_A": [{"Al": -0.21}, {"Al": -0.22}]}, "ground_state": {"method": "r²SCAN", "program": "dft", "energy_above_hull_meV_per_atom": 20, "magnetic_order": "none"}, "notes_on_the_results": {"notes": ["The cut breaks 12.7 Y–Sc (3.26 to 3.42 Å), 8.4 Ni–Al (2.49 Å), 8.4 Sc–Al (3.09 to 3.14 Å), 8.4 Sc–Ni (2.90 Å), 8.4 Y–Al (3.09 to 3.16 Å) and 8.4 Y–Ni (2.90 Å) bonds per nm², for the two new faces together.", "Another cut of this face gives 1.72 J/m², as the mean of its two sides."]}, "run_times": {"this_property": ["The learned potential PET-OMat, first guess at the structure, which DFT may not use (5 atoms): 9 s on 4 vCPUs (AMD EPYC).", "The learned potential PET-OMat, screening and relaxations of candidate slabs, 3 runs (at most 112 atoms): from 34 s (1 face) to 3.9 min (12 faces) on 16 vCPUs, summing to 5.1 min.", "r²SCAN relaxation in a fixed cell, 5 runs (cell with vacuum): from 47 s (20 atoms, 63 k-points, 5 steps) to 2.5 min (40 atoms, 36 k-points, 5 steps) on 16 vCPUs (Intel Xeon), summing to 6.8 min.", "r²SCAN single point, 8 runs: from 44 s (10 atoms, 1,428 k-points) to 2.8 min (40 atoms, 66 k-points, cell with vacuum) on 16 vCPUs, summing to 11 min.", "r²SCAN single point, 2 runs (5 atoms): 56 s (2,178 k-points) and 2.2 min (2,618 k-points) on 4 vCPUs (Intel Xeon).", "Together these used 6.2 vCPU-hours.", "These runs were for 5 cuts of its faces together."]}}